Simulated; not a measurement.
{"formula": "Al2Mo3O12", "space_group": "Pbcn", "property": "point defect", "of": {"defect": "Cl on O's site", "site": ["O", "8d", 0.1722, 0.1365, 0.1935]}, "method": {"name": "r²SCAN supercell at one k-point, searched from several starting structures in PBEsol, corrected for its size, and set against HSE06's band edges", "program": "VASP 6.6.1, with our DFT code for the band edges and the permittivity, our DFT code for the search for higher spins, and pydefect 0.10.1 for the correction", "known_error": "Twenty donors' levels were 0.15 eV from measured ones on average, but the seven deeper than 0.1 eV were 0.4 off and the worst 1.4; formation energies were 0.5 eV off for Schottky and Frenkel pairs, nearly all in halides, and a like calculation of neutral oxygen vacancies was 0.8 eV off."}, "notes": ["The remaining notes are on the crystal's structure and ground state.", "In a wide-gap oxide of Ti, V, Nb, Ta, Mo or W, the gap in r²SCAN is typically 0 to 15% below the measured edge of absorption, by our tests."], "caution": "Some of these results are doubtful; see the notes after them.", "structure": {"cell": {"a": 12.541, "b": 9.048, "c": 9.13}, "sites": [["Al", "8d", 0.1195, 0.2502, 0.0356], ["Mo", "4c", 0, 0.5242, 0.25], ["Mo", "8d", 0.1452, 0.1019, 0.3799], ["O", "8d", 0.0208, 0.1796, 0.4239], ["O", "8d", 0.0628, 0.3652, 0.8825], ["O", "8d", 0.0965, 0.4102, 0.1667], ["O", "8d", 0.1401, 0.0906, 0.9069], ["O", "8d", 0.1722, 0.1365, 0.1935], ["O", "8d", 0.2439, 0.1802, 0.4929]], "relaxed_in": "r²SCAN", "starting_structure": "a calculated one from the Materials Project"}, "values": {"host_band_gap_eV": 5.28, "stable_charges": [1, 0], "further_charges_may_be_stable": true, "transition_levels": [{"charges": "+1/0", "above_valence_band_eV": 3.58, "below_conduction_band_eV": 1.71}], "formation_energy_with_fermi_level_at_valence_band_top_eV": {"+1": -1.46, "0": 2.12}, "formation_energy_with_fermi_level_in_mid_gap_eV": 1.18, "growth_for_these_energies": {"favours_the_defect": "most", "chemical_potentials_from_elements_at_0_K_eV": {"Cl": -1.2, "O": -2.06}, "in_equilibrium_with": ["Cl₂ gas at 1000 K and 1 bar", "solid Al₂O₃ from the Materials Project", "solid Mo₄O₁₁ from OQMD"]}, "unpaired_electrons": {"+1": 0, "0": 1}, "capture_of_a_carrier": {"charge_before": 0, "captures": "hole", "zero_phonon_line_eV": 3.58, "relaxation_energy_eV": 1.18, "mean_phonon_energy_meV": 72, "huang_rhys_factor": 16.2, "classical_barrier_to_nonradiative_capture_eV": 1.22, "emission_peak_if_radiative_eV": 2.4, "emission_width_at_300_K_eV": 0.73}}, "ground_state": {"method": "r²SCAN", "program": "our DFT code", "energy_above_hull_meV_per_atom": 0, "magnetic_order": "none"}, "notes_on_the_results": {"notes": ["Charges from +1 to −1 were calculated, in a supercell of 68 atoms whose images lie 9.0 Å apart. There, at one mean-value k-point, away from Γ, VASP relaxed eleven defect structures with PBEsol, and then, with r²SCAN, the best at each charge that the defect held. A relaxation stops, often at its first step in the second functional, once it is predicted to gain under 4 meV more in the first or 8 meV in the second, and that gain is counted. One that runs out of steps may have up to 50 meV left. The size correction (after Kumagai and Oba) uses a static permittivity of 6.3 to 6.7 by axis. Of three sites it is on the one that is lowest at a charge of +1, by 0.03 and 0.36 eV in PBEsol. Its other charges were started only there, and on another site its levels may differ. Of the six sites that O has, only three were calculated.", "Aligned by the mean electrostatic potential, HSE06's valence-band top lies 0.72 eV below r²SCAN's, and its conduction-band bottom 0.35 eV above r²SCAN's, whose gap is 4.21 eV with the supercell's settings. Unless it is said below, a deep level stays put while those edges move, so its depth changes by that edge's shift.", "At a charge of +1, it has 1 Mo at 2.24 Å and 1 Al at 2.54 Å, where O had 1 Mo at 1.76 Å and 1 Al at 1.89 Å, and lies 0.8 Å off the site. At a charge of 0, with one unpaired electron and 84% of the atoms' spin on one Mo, it has 1 Mo at 2.33 Å, 1 Al at 2.42 Å and 1 O at 2.78 Å, where O had 1 Mo at 1.76 Å, 1 Al at 1.89 Å and 1 O at 2.69 Å, and lies 0.7 Å off the site. At a charge of −1, with two unpaired electrons and 79% of the atoms' spin on one Mo, it has 1 Mo at 2.35 Å, 1 Al at 2.37 Å and 1 O at 2.81 Å, where O had 1 Mo at 1.76 Å, 1 Al at 1.89 Å and 1 O at 2.69 Å, and lies 0.7 Å off the site.", "Where a closed shell's last filled and first empty orbitals lay close in energy and were at least partly localised, our DFT code relaxed it in r²SCAN both without spin and as a triplet. For the charge of −1, where they lay 0.13 eV apart, the triplet was then relaxed in VASP too, and there it lies 0.29 eV lower than the closed shell, and so takes its place. No state with opposed spins and no net moment was sought.", "At a charge of 0 the defect can capture a hole from the valence-band top, which frees 3.58 eV. The atoms then move, by 3.4 amu^½ Å in mass-weighted distance, and give 1.18 eV to phonons, so the emission peaks at 2.40 eV. Of that relaxation, 0.32 eV is the correction for the cell's size, mostly for the ions' polarisation beyond it. The motion and its forces are only those within the cell. By the forces that set off that motion, the phonons' mean energy is 72 meV, and so the Huang–Rhys factor is 16. That makes the band 0.69 eV wide at half its height in the cold, and 0.73 eV at 300 K. The two states' parabolas cross 1.2 eV up, which is the classical barrier to capture without light. Any error in HSE06's gap passes into these energies. Stiff modes rule the phonons' mean energy, so the Huang–Rhys factor is a lower bound. The hole is taken from its band's edge, though by this method it first traps itself in this crystal, by 0.45 eV, which would lower the zero-phonon line by as much. In our tests in GaN, this method's emission peaks were 0.15 to 0.9 eV too low.", "At a charge of −1, but for the move of the conduction-band bottom to HSE06's, electrons are bound hardly more deeply than in the perfect crystal, if at all, and may lie on the host. So that charge isn't counted. Whether a charge more negative than 0 is stable isn't known, since that turns on an energy that this method can't give.", "These numbers aren't settled, and are only for information. With the Fermi level at the valence-band top, the formation energy came out at 7.08 eV at a charge of −1. Counted from the valence-band top, the runs put the level (0/−1) at 4.96 eV.", "Cl₂ and O₂ are taken as no richer than at 1000 K and 1 bar, and all else is at 0 K. With the Fermi level less than 1.46 eV above the valence-band top its energy is below zero, so it would form until it had pushed the Fermi level back.", "Each charge's spin was chosen in PBEsol, unless a triplet was run as above, and at a k-point that splits degenerate levels, so a higher one may be the true one. Only the nearest neighbours are listed, so longer bonds may be left out. In such a compound of Mo, HSE06's gap may be too wide as well as too narrow, and the levels' depths err with it. The edges' error also passes into the formation energies of charged states, and of those with a shallow or localised carrier."]}, "run_times": {"this_property": ["Our DFT code, r²SCAN single point (68 atoms, 8 k-points): 30 s on 4 vCPUs (Intel Xeon).", "Our DFT code, HSE06 single point with band energies (68 atoms, 4 k-points, bands at 2 k-points): 4.0 min on 32 vCPUs (AMD EPYC).", "Our DFT code, r²SCAN single point with band energies (68 atoms, 24 k-points, bands at 4 k-points): 24 s on 16 vCPUs (AMD EPYC).", "Our DFT code, r²SCAN DFPT Γ-point phonons, permittivity and Born charges with their ground state (68 atoms, 8 k-points, further k-points of its own for the field's response): 5.5 min on 16 vCPUs (AMD EPYC).", "pydefect, finite-size charge corrections, 14 runs: 2 to 4 s each on 4 vCPUs, summing to 36 s.", "Our DFT code, r²SCAN relaxation of a supercell's atoms, to compare its spins, 2 runs (68 atoms, 1 k-point): 3.9 min (4 steps) and 11 min (spin-polarised, 5 steps) on 4 vCPUs (Intel Xeon).", "Its runs, timed or not, include those on the perfect crystal, and any on an element, but not those behind its hull of competing phases."]}}